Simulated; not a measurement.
{"formula": "BaNiF4", "space_group": "Cmc2_1", "property": "a calculation that gave no result", "of": {"calculation": "a search for hops in a learned potential", "settings": {"ion": "F", "by": "vacancy"}}, "method": {"name": "a search for hops in a learned potential, for the crystal as relaxed in r²SCAN+U (U = 2.4 eV on Ni)", "program": "UPET 0.3.1, and the DFT code"}, "notes": ["The remaining notes are on the crystal's structure and ground state.", "In our tests on five chlorides and bromides, the gap in r²SCAN with a U was up to 1.5 eV too narrow. We have tested no fluoride, whose gap may be several eV too narrow.", "r²SCAN+U can choose the wrong magnetic order, or give one to a crystal that really has none."], "structure": {"cell": {"a": 4.171, "b": 14.468, "c": 5.801}, "sites": [["Ba", "4a", 0, 0.1453, 0], ["Ni", "4a", 0, 0.4117, 0.0376], ["F", "4a", 0, 0.0803, 0.542], ["F", "4a", 0, 0.3014, 0.2375], ["F", "4a", 0, 0.3318, 0.7663], ["F", "4a", 0, 0.4739, 0.3517]], "relaxed_in": "r²SCAN+U (U = 2.4 eV on Ni)", "starting_structure": "a measured one from the Crystallography Open Database"}, "ground_state": {"method": "r²SCAN+U", "program": "dft", "energy_above_hull_meV_per_atom": 2, "magnetic_order": "antiferromagnetic"}, "notes_on_the_results": {"notes": ["No barrier is given for F by vacancies, since the search in the learned potential failed to reach the saddle of a hop that may decide the barrier. So DFT had no sound path to calculate. The search ran in the learned potential PET-OMat, in a supercell of 48 atoms that repeats every 9.5 Å, with the crystal's lattice held. The vacancy and its saddles were then relaxed again in a cell of 288 atoms (16.1 Å), whose energies are given. The potential has no notion of charge. The vacancy is spread out, with 3 F atoms off their sites in place of 4, whose sites span 6.53 Å. It is as low when spread out, with 3 F atoms off their sites in place of 4, whose sites span 5.66 Å; 0.21 eV higher at F2; 0.28 eV higher at F3; and 0.50 eV higher at F1. A plain vacancy at F4 isn't stable. Energies are counted from the vacancy's lowest form. The vacancy's lowest hops are one from the spread-out form on F2/F3/F3/F4 to the spread-out form on F2/F3/F3/F4, in which 3 atoms move, but not in step, by 1.41, 1.33 and 1.09 Å, with its saddle at 0.06 eV; one from the spread-out form on F2/F3/F3/F4 to F2, in which 3 atoms move, but not in step, by 1.93, 1.33 and 1.11 Å, at 0.28 eV; one from the spread-out form on F2/F3/F3/F4 to F3, in which 3 atoms move, but not in step, by 1.94, 1.41 and 0.92 Å, at 0.29 eV; one from the spread-out form on F2/F3/F3/F4 to F2, in which 3 atoms move together, by 1.41, 0.92 and 0.85 Å, at 0.29 eV; one from the spread-out form on F2/F3/F3/F4 to F3, in which 3 atoms move, but not in step, by 1.33, 1.11 and 0.86 Å, at 0.31 eV. Of 40 candidate hops, 29 were followed to a saddle. The search dropped 3 of the 40 beforehand, for lying over about 8 eV halfway or for sliding to another resting place. As the potential relaxes them, without DFT, the hops that it followed to a saddle cross the crystal along c at 0.47 eV, which is at best an upper limit. That figure doesn't count as a value. Halfway along, and roughly relaxed by the potential in the smaller cell, one hop whose saddle wasn't reached lies at 0.37 eV. The search broke down there, so that is no result. Every barrier, place, length and energy here, but the perfect crystal's, comes from structures that the learned potential relaxed and DFT didn't. Fixed settings of the search for hops, unless a run says otherwise: BFGS relaxes the defect's forms to 0.015 eV/Å or for 150 steps, whichever comes first. Each hop is first relaxed halfway along, in up to 5 of the roomiest ways past the atoms in between. Only hops that may bear on a barrier, and a few more, get a band, by one of those ways. Another way gets one only if its middle lies below that band's top, so a lower way can be missed. A band starts with 5 to 9 images between its ends, and has springs of 1 eV/Å² and the improved tangent. FIRE moves it to 0.3 eV/Å or for 25 steps, and then, with its top image climbing and looser limits for the others, to 0.04 eV/Å or for 80 steps. A band that passes a resting place is split there. A top image that hasn't settled is then moved on its own, by BFGS. A hop is given up if its ends relax to other places, if over 0.12 eV/Å is left on its top image, or if an atom jumps over 2.2 Å between images. In a larger cell BFGS relaxes each form and saddle to 0.01 eV/Å or for 110 steps, with a saddle kept from moving along its unstable mode, or along its band if none is found. It counts as lost there if its fastest atom's distance to one of its 4 nearest neighbours changes by over 0.3 Å. Any band still running 120 minutes into the search is stopped, and so is any relaxation at 180 minutes. Fixed settings of the denser bands in PET-OMat: up to 12 hops that still have no saddle, and may decide the easiest path or the barrier that was asked for, get such bands from two starts, and keep the lower. Those have 7 to 35 images between their ends, whatever number the run has set, and springs of 5 eV/Å². FIRE moves them whole for up to 250 steps, and only then do their top images climb, by BFGS. They are given up 220 minutes into the search, and in this potential the search's other two limits on time are 180 minutes longer than usual. Within one search, any second potential only recalculates the energies, with no atom moved, and its figures aren't given here."]}, "run_times": {"this_calculation": ["The learned potential PET-OMat, relaxations and nudged elastic bands for a vacancy's hops, then single points of the smaller cell in MACE-MPA-0 (47 atoms, at least 29 paths, minima and saddles relaxed again with 287 atoms): 17 min on 16 vCPUs (Intel Xeon)."]}}